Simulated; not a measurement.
{"formula": "TmVO3", "space_group": "Pnma", "property": "surface energy and band edges", "of": {"face": "(1 2 1)", "termination": "2 O, with 2 O at 0.16 Å and O at 0.44 Å beneath it as cut"}, "method": {"name": "r²SCAN+U (U = 1 eV on V) on a slab, with HSE06 for the band edges that are marked so", "program": "our DFT code", "known_error": "Magnets with a gap are untested, and on ten faces of other crystals ionisation energies were on average 0.8 eV too low in r²SCAN and 0.4 eV off in HSE06, and up to 1.7 and 1.1 too low. No slab in those tests had a U."}, "notes": ["The slab was started in the crystal's magnetic order, and no other was tried at the face.", "The band edges are the crystal's own, and leave out the face's states in the gap.", "The moments are sizes, for each element's outermost atoms, however deep those lie. Each is within a sphere whose radius is about 0.4 of its atom's shortest bond, so a change in that bond at the face changes the value by that alone.", "The cut breaks 14.7 Tm–O (2.23 to 2.67 Å) and 9.8 V–O (1.98 to 2.05 Å) bonds per nm², for the two new faces together.", "The band edges leave out the 4f levels of Tm, which may really lie in the gap and set the ionisation energy or the affinity.", "The slab is bare and stoichiometric. A learned potential (PET-OMat) chose its cut and starting positions, from which r²SCAN+U relaxed it, with its middle held. A reconstruction may have been missed.", "The remaining notes are on the crystal's structure and ground state.", "Tm is calculated as trivalent, with its 4f electrons held in the core, so their moment and levels are left out. Its PAW file is pslibrary's, regenerated with an added f projector that was set by agreement with VASP.", "Tm's empty 4f level may really lie below the conduction band, and narrow the gap.", "In our tests on oxides, the gap in r²SCAN with a U missed measured ones by 0.5 eV on average, and was about as often too wide as too narrow.", "r²SCAN+U can choose the wrong magnetic order, or give one to a crystal that really has none."], "caution": "Some of these results are doubtful; see the notes after them.", "structure": {"cell": {"a": 5.566, "b": 7.488, "c": 5.223}, "sites": [["Tm", "4c", 0.0742, 0.25, 0.4745], ["V", "4a", 0, 0, 0], ["O", "4c", 0.4556, 0.25, 0.6237], ["O", "8d", 0.1991, 0.5622, 0.6826]], "relaxed_in": "r²SCAN+U (U = 1 eV on V)", "starting_structure": "a calculated one from the Materials Project", "slab": {"atoms": 120, "thickness_A": 16.0, "surface_cell": {"a": 7.63, "b": 10.69, "gamma": 92.6}}}, "values": {"surface_energy_J_per_m2": 1.52, "ionisation_energy_eV": 4.77, "electron_affinity_eV": 3.34, "ionisation_energy_hse06_eV": 5.55, "electron_affinity_hse06_eV": 2.66, "gap_at_face_eV": 1.28, "filled_surface_states_above_valence_top_eV": 0.15, "tensile_surface_stress_averaged_over_directions_N_per_m": 1.4, "outer_atoms_move_out_from_slab_middle_A": {"O": {"least": -0.24, "greatest": -0.06}}, "moment_within_spheres_of_topmost_atoms_μB": {"V": 1.38}, "their_moment_within_spheres_in_the_crystal_μB": {"V": 1.46}}, "ground_state": {"method": "r²SCAN+U", "program": "our DFT code", "energy_above_hull_meV_per_atom": 0, "magnetic_order_without_4f_moments": "antiferromagnetic"}, "notes_on_the_results": {"notes": ["In HSE06 the crystal and the slab may have their open shells in different states, so its band edges are less sure.", "In the slab's middle, the orbitals that have a U started from the crystal's own filling. Near its faces they went on from a thinner slab's, which had started from that too. The free atoms were slightly shaken. Some or all of the outer V ions ended in another filling than the crystal's. The outer ions' other fillings weren't searched, and one may lie lower."]}, "run_times": {"this_property": ["The learned potential PET-OMat, first guess at the structure, which DFT may not use (20 atoms): 14 s on 4 vCPUs (Intel Xeon).", "The learned potential PET-OMat, screening and relaxations of candidate slabs, 4 runs: from 97 s (at most 96 atoms, 1 face) to 6.5 min (at most 96 atoms, 11 faces) on 16 vCPUs (AMD EPYC), summing to 16 min.", "Our DFT code, r²SCAN+U relaxation in a fixed cell, 7 runs (spin-polarised): from 47 s (20 atoms, 60 k-points, 6 steps) to 11 min (80 atoms, 6 k-points, cell with vacuum, 7 steps) on 16 vCPUs (Intel Xeon), summing to 39 min.", "Our DFT code, r²SCAN+U single point, 2 runs (20 atoms, spin-polarised): 52 s (60 k-points) and 65 s (54 k-points) on 4 vCPUs (Intel Xeon).", "Our DFT code, r²SCAN+U single point, 10 runs (spin-polarised): from 24 s (20 atoms, 4×4×4 k-mesh) to 37 min (60 atoms, 110 k-points, cell with vacuum) on 16 vCPUs, summing to 56 min.", "Our DFT code, r²SCAN+U single point with band energies (120 atoms, 6 k-points, bands at 17 k-points, spin-polarised, cell with vacuum): 9.2 min on 16 vCPUs (Intel Xeon).", "Our DFT code, r²SCAN+U single point with band energies (20 atoms, 32 k-points, bands at 1 k-point, spin-polarised): 48 s on 4 vCPUs (Intel Xeon).", "Our DFT code, HSE06 single point with band energies (20 atoms, 32 k-points, bands at 4 k-points, spin-polarised): 3.9 min on 16 vCPUs (AMD EPYC).", "Our DFT code, HSE06 single point (80 atoms, 4 k-points, spin-polarised, cell with vacuum): 3.8 h on 32 vCPUs (Intel Xeon).", "Together these used 155 vCPU-hours.", "These runs were for 4 cuts of its faces together."]}}